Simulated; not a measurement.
{"formula": "La2Zn2O5", "space_group": "Pnma", "property": "point defect", "of": {"defect": "Zn vacancy", "site": ["Zn", "4c", 0.0439, 0.25, 0.9487]}, "method": {"name": "HSE06 supercell at one k-point, with the atoms held where r²SCAN left them after a search in PBEsol, and corrected for its size", "program": "VASP 6.6.1, with our DFT code for the band gap and the permittivities, and pydefect 0.10.1 for the correction"}, "notes": ["The remaining notes are on the crystal's structure and ground state.", "The gap of an oxide of Zn, Cd, In or tetravalent Sn in r²SCAN is often half the real one."], "caution": "Some of these results are doubtful; see the notes after them.", "values": {"stable_charges": null, "transition_levels": null}, "structure": {"cell": {"a": 5.545, "b": 15.868, "c": 5.682}, "sites": [["La", "8d", 0.0288, 0.1133, 0.4882], ["Zn", "4a", 0, 0, 0], ["Zn", "4c", 0.0439, 0.25, 0.9487], ["O", "4c", 0.399, 0.25, 0.8775], ["O", "8d", 0.0353, 0.6415, 0.9189], ["O", "8d", 0.2143, 0.5174, 0.2878]], "relaxed_in": "r²SCAN", "starting_structure": "a calculated one from the Alexandria database"}, "ground_state": {"method": "r²SCAN", "program": "our DFT code", "energy_above_hull_meV_per_atom": 52, "magnetic_order": "none"}, "notes_on_the_results": {"notes": ["Charges from +2 to −2 were calculated, in a supercell of 144 atoms whose images lie 11.4 Å apart. There, at one mean-value k-point, away from Γ, VASP relaxed 31 defect structures with PBEsol, and then, with r²SCAN, the best at each charge that the defect held. A relaxation stops, often at its first step in the second functional, once it is predicted to gain under 4 meV more in the first or 8 meV in the second, and that gain is counted. One that runs out of steps may have up to 50 meV left. The size correction (after Kumagai and Oba) uses a static permittivity of 23 to 27 by axis. Of two sites it is on the one that is lowest at a charge of −2, by 0.02 eV in PBEsol. Its other charges were started only there, and on another site its levels may differ.", "VASP then ran HSE06 on two of the defect's structures and on the perfect cell, with the atoms held. Those are the states that were stable in r²SCAN or might become so, and the hybrid hasn't tested any other charge. The valence-band top is the perfect cell's highest level, moved by r²SCAN's step from its k-point to the true top, and the gap of 3.4 eV is HSE06's by our DFT code.", "Its levels in HSE06 aren't settled, since not every run finished soundly.", "Counting from the valence-band top, the study from r²SCAN's energies, in the same gap, has (0/−1) shallow, about 0.021 eV from the valence-band top by a hydrogen-like model; (−1/−2) shallow, about 0.085 eV from the valence-band top by a hydrogen-like model.", "These further numbers aren't settled. HSE06 has only a state at a charge of −2, and so no level."], "on_the_method": {"known_error": "This sort of defect wasn't checked systematically, but donors' levels deeper than 0.1 eV were 0.3 eV from measured ones on average, and anion vacancies' 0.5 eV."}}, "run_times": {"this_property": ["Our DFT code, r²SCAN single point (36 atoms, 18 k-points): 64 s on 4 vCPUs (AMD EPYC 7R43).", "Our DFT code, HSE06 single point (36 atoms, 18 k-points): 6.5 min on 16 vCPUs (AMD EPYC).", "Our DFT code, r²SCAN single point with band energies (36 atoms, 36 k-points, bands at 4 k-points): 33 s on 4 vCPUs (Intel Xeon 6975P-C).", "Our DFT code, r²SCAN DFPT Γ-point phonons, permittivity and Born charges with their ground state (36 atoms, 32 k-points, further k-points of its own for the field's response): 10 s on one H100 GPU.", "pydefect, finite-size charge corrections, 25 runs: 2 to 5 s each on 4 vCPUs, summing to 69 s.", "Its runs, timed or not, include those on the perfect crystal, and the semilocal search for the defect's structures."]}}